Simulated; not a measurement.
{"formula": "KSbClF3", "space_group": "Pbca", "property": "large polarons", "method": {"name": "r²SCAN, by Fröhlich's model and Feynman's solution of it, from the band masses, the Born charges and the vibrations at Γ", "program": "dft", "known_error": "In our tests on six simple semiconductors and halides, the electrons' coupling lay within 20% of the value that follows from measurements in five (listed by Devreese, arXiv:cond-mat/0004497) and was half of it in CuCl (whose measured phonon we took from memory), and holes, edges of d or f bands and compounds of Pb, Bi or Po weren't tested."}, "notes": ["Spin–orbit coupling is left out. Where an edge is made of the levels of Sb, other than s levels, it can change that carrier's mass severalfold, and the other values change with the mass.", "Masses are in electron masses, at the polar phonons' energy from each band edge, and α is the Fröhlich coupling. The model leaves out short-range forces, which can trap a carrier whatever its α.", "Here k is in the reciprocal vectors of the cell that is given.", "The remaining notes are on the crystal's structure and ground state.", "The gap of a halide in r²SCAN is typically 25 to 35% too narrow, by our tests.", "With spin–orbit coupling a gap in r²SCAN is usually too narrow, so it needn't be nearer the real one than the gap without."], "caution": "The crystal's structure or ground state is in some doubt; see the notes after the results.", "structure": {"cell": {"a": 7.997, "b": 8.076, "c": 14.715}, "sites": [["K", "8c", 0.1814, 0.1964, 0.059], ["Sb", "8c", 0.1287, 0.0036, 0.3246], ["Cl", "8c", 0.0165, 0.1304, 0.8554], ["F", "8c", 0.1096, 0.7332, 0.8535], ["F", "8c", 0.1131, 0.4972, 0.1505], ["F", "8c", 0.1629, 0.0342, 0.4553]], "relaxed_in": "r²SCAN", "starting_structure": "a calculated one from the Materials Project"}, "values": {"electron_frohlich_coupling": 10.3, "electron_polaron_binding_meV": null, "electron_polaron_mass_m_e": null, "hole_frohlich_coupling": null, "hole_polaron_binding_meV": null, "hole_polaron_mass_m_e": null, "mean_longitudinal_polar_phonon_meV": 30}, "ground_state": {"method": "r²SCAN", "program": "dft", "energy_above_hull_meV_per_atom": 0, "magnetic_order": "none"}, "notes_on_the_results": {"notes": ["ε∞ is 2.73 and ε₀ is 9.12, and 1/ε∞ − 1/ε₀, as a mean over directions, is 0.255. The longitudinal polar modes that screen most lie between 17 and 69 meV. One mean stands for them only roughly.", "Electrons, at a point near k = (0.33, 0.27, 0): the conductivity mass is 3.3, and α uses ⟨√m⟩² = 3.3. Summed over the polar modes, α is 10.32, and with a mean phonon of 30 meV the length √(ħ/2mω) is 6.2 Å. The polaron is bound by 422 meV, and its mass is 550. With the band's anisotropy, the coupling adds to the polaron's mass, to first order, as α = 12.31 would in a round band. The polaron's binding and mass count as no value, since so strongly coupled a carrier may well trap itself and hop, which a large polaron's model doesn't describe.", "Holes, at the zone-boundary point k = (0.5, 0, 0): by our interpolation, one of their bands is flat, or curves the other way, in some direction, so no mass is given, and the model isn't applied.", "Each band within 0.12 eV of an edge is calculated out to 0.4 Å⁻¹ from it, and interpolated smoothly between the calculated directions. The conductivity mass is from the carriers' mean squared speed in those bands, by Boltzmann's weights. Their kT is set to two fifths of the phonons' energy, so that a parabolic band's current would be carried at that energy.", "For the coupling and the range of masses, a band is taken as a parabola in each direction, which understates α and the polaron's mass where it flattens further out. Where it doesn't reach the phonons' energy, the parabola is fitted where it comes nearest to that, and is rough. In the coupling, a split-off band counts by its Boltzmann factor at 300 K, or is left out if it's over 0.04 eV away and flat in some direction. A polaron's mass is the conductivity mass times the factor that Feynman's whole solution gives for the ellipsoid that best fits its band.", "The remaining notes are on the crystal's structure and ground state.", "The ground state's band edges weren't searched for again with spin–orbit coupling, so its gap with that may be too wide."]}, "run_times": {"this_property": ["r²SCAN DFPT Γ-point phonons, permittivity and Born charges with their ground state (48 atoms, 18 k-points, further k-points of its own for the field's response): 6.3 min on 16 vCPUs (Intel Xeon).", "r²SCAN single point with band energies, 3 runs (48 atoms, 18 k-points): from 15 s (bands at 1 k-point) to 82 s (bands at 197 k-points) on 16 vCPUs (Intel Xeon), summing to 2.6 min.", "Together these used 2.4 vCPU-hours."]}}